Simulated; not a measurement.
{"material": "amorphous Co₆₃Ni₂₃Nb₁₄", "nominal_atomic_percent": {"Co": 63.0, "Nb": 14.0, "Ni": 23.0}, "how_its_cells_were_made": "The learned potential PET-OMat-S 1.0 cooled 4 melts of about 100 atoms (starting temperature 1800 to 2000 K) at 15 to 140 K/ps, with its pressure corrected to DFT's, to 45% of their starting temperature, and then to 300 K in a few ps. VASP, in r²SCAN at one k-point, with collinear spin from a ferromagnetic start, then relaxed each glass's atoms and volume at 0 K. So fast a quench leaves more disorder than a real glass has, and the composition may really crystallise or unmix.", "cell": "Number 3 of 3. One cell's values scatter about the glass's.", "atoms_in_the_cell": {"Co": 64, "Nb": 14, "Ni": 23}, "structure": {"method": "A learned potential's quench, relaxed in r²SCAN by VASP.", "cubic_cell_side_angstrom": 10.608, "positions_angstrom": {"Co": [[10.56, 6.22, 5.36], [9.63, 8.78, 2.44], [4.67, 0.84, 8.6], [4.96, 10.06, 4.0], [5.21, 3.55, 5.96], [8.78, 7.87, 4.44], [9.97, 5.57, 8.22], [7.84, 9.37, 0.8], [3.3, 9.99, 2.35], [4.18, 5.28, 4.64], [2.3, 6.41, 1.01], [3.17, 9.73, 9.02], [9.42, 0.52, 2.08], [5.3, 7.06, 9.41], [7.9, 4.26, 2.12], [5.77, 5.65, 2.67], [8.28, 9.8, 9.15], [10.19, 8.01, 8.66], [8.85, 0.99, 10.51], [2.54, 7.04, 5.57], [1.39, 8.31, 1.83], [6.0, 7.57, 0.99], [3.09, 1.11, 4.23], [3.43, 5.14, 7.03], [1.46, 4.6, 5.81], [2.19, 3.56, 3.82], [4.94, 7.89, 5.43], [1.61, 8.08, 9.77], [9.58, 1.05, 6.25], [3.75, 8.38, 0.39], [8.51, 5.39, 4.23], [4.56, 9.67, 6.97], [0.89, 2.11, 7.4], [6.48, 6.28, 4.78], [3.81, 7.55, 7.59], [9.44, 2.84, 1.36], [4.74, 2.52, 10.35], [7.41, 4.43, 6.14], [10.23, 9.53, 0.21], [5.65, 9.71, 1.61], [0.91, 8.22, 4.18], [0.01, 8.3, 6.3], [0.76, 2.16, 5.05], [3.06, 6.17, 9.27], [5.63, 3.55, 1.62], [6.46, 8.3, 7.58], [3.67, 2.94, 8.09], [0.93, 10.52, 5.75], [0.6, 2.27, 2.72], [2.78, 0.7, 7.03], [4.97, 1.25, 2.22], [1.9, 5.92, 3.63], [10.25, 7.22, 0.6], [4.44, 3.0, 3.74], [10.39, 6.53, 2.98], [7.56, 3.09, 10.44], [1.38, 6.61, 7.56], [4.47, 5.84, 0.6], [0.83, 5.76, 9.88], [2.98, 2.81, 5.89], [7.25, 1.74, 1.79], [6.73, 0.16, 7.78], [8.9, 9.55, 6.98], [1.97, 10.1, 0.39]], "Nb": [[8.1, 6.74, 1.97], [0.68, 4.58, 1.56], [9.62, 3.74, 6.61], [5.76, 5.84, 7.22], [10.44, 3.08, 9.61], [1.01, 10.54, 3.07], [2.78, 2.14, 1.51], [6.96, 9.79, 5.44], [6.33, 2.75, 8.16], [0.42, 10.59, 8.61], [8.41, 6.83, 6.71], [8.8, 2.1, 3.98], [3.9, 7.52, 3.0], [7.94, 7.26, 9.59]], "Ni": [[9.14, 5.05, 0.04], [4.94, 4.62, 9.24], [3.46, 4.65, 2.23], [6.73, 5.32, 0.18], [2.34, 1.59, 9.51], [6.65, 3.8, 4.03], [9.53, 10.08, 4.49], [7.5, 10.25, 3.06], [10.44, 4.18, 3.97], [5.77, 9.32, 9.66], [1.58, 4.24, 8.2], [2.01, 8.96, 7.19], [6.51, 0.85, 10.27], [6.3, 1.47, 4.12], [4.17, 0.26, 0.22], [7.81, 4.72, 8.58], [2.67, 4.03, 10.44], [7.41, 1.95, 6.12], [6.42, 8.15, 3.37], [4.99, 1.21, 6.1], [8.73, 1.8, 8.26], [0.53, 1.24, 0.54], [2.93, 9.36, 4.93]]}}, "density": {"method": "The volume that VASP's r²SCAN gave after the learned potential's quench.", "known_error": "Against 31 measured amorphous metals it was 3% high on average, and its root-mean-square error in a change was 9%.", "g_per_cm3": 8.93}}